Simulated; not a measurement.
{"formula": "GaNbO4", "space_group": "Pnc2", "property": "band gap under pressure", "method": {"name": "r²SCAN, from cells of slightly less and more volume with the shape and atoms relaxed, at 0 K", "program": "dft", "known_error": "In our tests of r²SCAN on nine mostly stiff crystals without moments, the gap's dE/d ln V was on average 1.0 eV from the measured one and its dE/dP 7 meV per GPa, though a soft crystal's error per GPa can be many times that."}, "notes": ["The remaining notes are on the crystal's structure and ground state.", "In a wide-gap oxide of Ti, V, Nb, Ta, Mo or W, the gap in r²SCAN is typically 0 to 15% below the measured edge of absorption, by our tests."], "caution": "Some of these results are doubtful; see the notes after them.", "structure": {"cell": {"a": 4.913, "b": 4.657, "c": 5.58}, "sites": [["Ga", "2a", 0, 0, 0], ["Nb", "2b", 0.5, 0, 0.3658], ["O", "4c", 0.1809, 0.2295, 0.2783], ["O", "4c", 0.3248, 0.7241, 0.5569]], "relaxed_in": "r²SCAN", "starting_structure": "a calculated one from the Alexandria database"}, "values": {"gap_slope_with_pressure_meV_per_GPa": null, "gap_slope_with_log_volume_eV": null, "least_direct_gap_slope_with_log_volume_eV": -2.63, "hydrostatic_bulk_modulus_GPa": 197}, "ground_state": {"method": "r²SCAN", "program": "dft", "energy_above_hull_meV_per_atom": 22, "band_gap_eV": 3.6, "magnetic_order": "none"}, "notes_on_the_results": {"notes": ["With 2% less and more volume (steps of 0.02 in ln V), and the shape and atoms relaxed, the pressure changes by +4.06 and −3.80 GPa, which is a bulk modulus of 197 GPa. Each 1% of volume changes a by 0.31%, b by 0.19% and c by 0.49%.", "The r²SCAN gap changes by +30 meV when squeezed and by −46 meV when stretched. Those make no single slope. The squeezed side alone gives a dE/d ln V of −1.48 eV and the stretched side −2.31, and neither counts as a result.", "The least direct gap changes by +56 meV when squeezed and by −49 meV when stretched, so its dE/d ln V is −2.63 eV and its dE/dP is 13.4 meV per GPa.", "The remaining notes are on the crystal's structure and ground state.", "The crystal lies 22 meV per atom above another structure of this formula, one from the Materials Project in space group C2/m."]}, "run_times": {"this_property": ["r²SCAN relaxation in a fixed cell, 6 runs (12 atoms, 300 k-points): from 10 s (1 step) to 19 s (5 steps) on 16 vCPUs (AMD EPYC), summing to 89 s.", "r²SCAN single point with band energies, 3 runs (12 atoms, 72 k-points): from 24 s (bands at 70 k-points) to 26 s (bands at 76 k-points) on 4 vCPUs (AMD EPYC), summing to 75 s.", "Together these used 29 vCPU-minutes."]}}